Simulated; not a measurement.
{"series": "On MgF₂(110), a compound of Al hands one CH₃ to one Mg atom, and leaves with one of the surface's halogen atoms", "what_changes": "the ligands that stay", "about": "These values are gathered from the members' own records, and the series may have further members that aren't given here. A pair of members is compared in the methods that have both. The methods disagree on it if two put it in opposite orders, each by more than any stated margin, and it's otherwise too close to tell if one is within that margin. Signs are counted likewise. A percentage is null where the mean size is within the margin. Agreement between methods doesn't show that they're right.", "quantities": [{"quantity": "the adsorption energy, in eV", "methods_and_checks": ["A model of a step in thermal atomic layer etching. Materials and reagents are varied systematically, so this pair needn't be a known or workable etch. A star marks what is bound to the surface. Each gas is the one written molecule, though some would condense or form dimers, as those of Al and Ga do strongly. Plane-wave PAW DFT on slabs in the DFT code, with no zero-point terms. A learned potential proposed the structures, r²SCAN+rVV10 converged them, and any other method is a single point on those. This sort missed our check against the temperatures at which chlorosilanes begin to exchange Cl for F on fluoride powders, which tests only an order. Over 14 cases, the path's highest point over the free reagent in r²SCAN+rVV10 put 16 of 22 like pairs (73%) in the measured order, where the mark was 75% and chance gives 50%. No other reagent or sort of surface was tested. Si(CH₃)₄, which doesn't react, lay above SiCl₄ on 5 of the 5 fluorides that have both values, where the mark was 5 of 6. No single step's measured barrier was found. RPBE has no dispersion term, so can put a state that dispersion binds, as it does a large adsorbed molecule, far too high. The methods' agreement is therefore also counted without it. A search with twice the effort and another seed led DFT to a highest saddle or a product over 0.1 eV lower in 8 of 28 repeated cases (by up to 1.19 eV), and to another sort of outcome in 3. On bare oxides alone, it found a lower one in 4 of 7. "], "members": [{"member": "Al(CH₃)₃", "note": "F* + Al(CH₃)₃ → CH₃* + AlF(CH₃)₂. The gas is bound as an adduct, by its Al to the surface's F.", "r²SCAN+rVV10": -1.47, "HSE06-D3(BJ)": -1.41, "rev-vdW-DF2": -1.11, "RPBE": -0.03, "ωB97M-V": -1.4}, {"member": "AlCl(CH₃)₂", "note": "F* + AlCl(CH₃)₂ → CH₃* + AlFCl(CH₃). The gas is bound as an adduct, by its Al to the surface's F. Its own record lists a doubt.", "r²SCAN+rVV10": -1.97, "HSE06-D3(BJ)": -1.99, "rev-vdW-DF2": -1.68, "RPBE": -0.87, "ωB97M-V": -1.92}], "agreement": {"margin": 0.03, "all methods but RPBE": {"on_each_member's_sign": {"agree": 2, "disagree": 0}, "on_each_pair's_order": {"agree": 1, "disagree": 0}}, "all methods": {"on_each_member's_sign": {"agree": 1, "disagree": 0, "too_close_to_tell": 1}, "on_each_pair's_order": {"agree": 1, "disagree": 0}}, "HSE06-D3(BJ) against r²SCAN+rVV10": {"on_each_member's_sign": {"agree": 2, "disagree": 0}, "on_each_pair's_order": {"agree": 1, "disagree": 0}, "mean_difference": 0.02, "mean_absolute_difference_as_percent_of_the_mean_size": 2.3, "mean_absolute_difference_in_changes_between_members_as_percent_of_their_mean_size": 16.0}, "rev-vdW-DF2 against r²SCAN+rVV10": {"on_each_member's_sign": {"agree": 2, "disagree": 0}, "on_each_pair's_order": {"agree": 1, "disagree": 0}, "mean_difference": 0.325, "mean_absolute_difference_as_percent_of_the_mean_size": 18.9, "mean_absolute_difference_in_changes_between_members_as_percent_of_their_mean_size": 14.0}, "ωB97M-V against r²SCAN+rVV10": {"on_each_member's_sign": {"agree": 2, "disagree": 0}, "on_each_pair's_order": {"agree": 1, "disagree": 0}, "mean_difference": 0.06, "mean_absolute_difference_as_percent_of_the_mean_size": 3.5, "mean_absolute_difference_in_changes_between_members_as_percent_of_their_mean_size": 4.0}, "RPBE against r²SCAN+rVV10": {"on_each_member's_sign": {"agree": 1, "disagree": 0, "too_close_to_tell": 1}, "on_each_pair's_order": {"agree": 1, "disagree": 0}, "mean_difference": 1.27, "mean_absolute_difference_as_percent_of_the_mean_size": 73.8, "mean_absolute_difference_in_changes_between_members_as_percent_of_their_mean_size": 68.0}}}, {"quantity": "the reaction energy, in eV", "methods_and_checks": ["A model of a step in thermal atomic layer etching. Materials and reagents are varied systematically, so this pair needn't be a known or workable etch. A star marks what is bound to the surface. Each gas is the one written molecule, though some would condense or form dimers, as those of Al and Ga do strongly. Plane-wave PAW DFT on slabs in the DFT code, with no zero-point terms. A learned potential proposed the structures, r²SCAN+rVV10 converged them, and any other method is a single point on those. This sort missed our check against the temperatures at which chlorosilanes begin to exchange Cl for F on fluoride powders, which tests only an order. Over 14 cases, the path's highest point over the free reagent in r²SCAN+rVV10 put 16 of 22 like pairs (73%) in the measured order, where the mark was 75% and chance gives 50%. No other reagent or sort of surface was tested. Si(CH₃)₄, which doesn't react, lay above SiCl₄ on 5 of the 5 fluorides that have both values, where the mark was 5 of 6. No single step's measured barrier was found. RPBE has no dispersion term, so can put a state that dispersion binds, as it does a large adsorbed molecule, far too high. The methods' agreement is therefore also counted without it. A search with twice the effort and another seed led DFT to a highest saddle or a product over 0.1 eV lower in 8 of 28 repeated cases (by up to 1.19 eV), and to another sort of outcome in 3. On bare oxides alone, it found a lower one in 4 of 7. "], "members": [{"member": "Al(CH₃)₃", "note": "F* + Al(CH₃)₃ → CH₃* + AlF(CH₃)₂. ", "r²SCAN+rVV10": 1.4, "HSE06-D3(BJ)": 1.37, "rev-vdW-DF2": 1.37, "RPBE": 1.51, "ωB97M-V": 1.38}, {"member": "AlCl(CH₃)₂", "note": "F* + AlCl(CH₃)₂ → CH₃* + AlFCl(CH₃). The surface after is in the lowest form that was found with the ligand on that atom, and not the path's own. In the search for that form, DFT met a form 0.51 eV lower in which a ligand was no longer bonded to the reacting atom. Its own record lists a doubt. ", "r²SCAN+rVV10": 1.56, "rev-vdW-DF2": 1.54, "RPBE": 1.68, "HSE06-D3(BJ)": 1.54, "ωB97M-V": 1.54}], "agreement": {"margin": 0.03, "all methods but RPBE": {"on_each_member's_sign": {"agree": 2, "disagree": 0}, "on_each_pair's_order": {"agree": 1, "disagree": 0}}, "all methods": {"on_each_member's_sign": {"agree": 2, "disagree": 0}, "on_each_pair's_order": {"agree": 1, "disagree": 0}}, "HSE06-D3(BJ) against r²SCAN+rVV10": {"on_each_member's_sign": {"agree": 2, "disagree": 0}, "on_each_pair's_order": {"agree": 1, "disagree": 0}, "mean_difference": -0.025, "mean_absolute_difference_as_percent_of_the_mean_size": 1.7, "mean_absolute_difference_in_changes_between_members_as_percent_of_their_mean_size": 6.2}, "rev-vdW-DF2 against r²SCAN+rVV10": {"on_each_member's_sign": {"agree": 2, "disagree": 0}, "on_each_pair's_order": {"agree": 1, "disagree": 0}, "mean_difference": -0.025, "mean_absolute_difference_as_percent_of_the_mean_size": 1.7, "mean_absolute_difference_in_changes_between_members_as_percent_of_their_mean_size": 6.2}, "ωB97M-V against r²SCAN+rVV10": {"on_each_member's_sign": {"agree": 2, "disagree": 0}, "on_each_pair's_order": {"agree": 1, "disagree": 0}, "mean_difference": -0.02, "mean_absolute_difference_as_percent_of_the_mean_size": 1.4, "mean_absolute_difference_in_changes_between_members_as_percent_of_their_mean_size": 0.0}, "RPBE against r²SCAN+rVV10": {"on_each_member's_sign": {"agree": 2, "disagree": 0}, "on_each_pair's_order": {"agree": 1, "disagree": 0}, "mean_difference": 0.115, "mean_absolute_difference_as_percent_of_the_mean_size": 7.8, "mean_absolute_difference_in_changes_between_members_as_percent_of_their_mean_size": 6.2}}}]}